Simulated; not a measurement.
{"formula": "ScPO4", "space_group": "I4_1/amd", "property": "relaxed structure and ground state", "method": {"name": "rVV10", "program": "VASP 6.6.1", "in_general": "The crystal is relaxed with density functional theory in VASP, a plane-wave PAW code, using rVV10, a nonlocal van der Waals functional, with spin. DFT starts from a learned potential's guess (PET-MAD or PET-OMat) where that lies near the starting structure, and from the starting structure too where the guess goes far. A few collinear magnetic orders are tried wherever a moment survives, and the relaxation keeps the starting symmetry unless such an order lowers it. All this is at 0 K, for perfectly ordered crystals, without zero-point energy, spin–orbit coupling or a Hubbard U. VASP gives the energies, forces and stresses, and our own optimiser moves the atoms and the cell, with the stress corrected for the finite cutoff."}, "structure": {"origin_choice": 2, "cell": {"a": 6.638, "c": 5.862}, "sites": [["Sc", "4a", 0, 0.75, 0.125], ["P", "4b", 0, 0.25, 0.375], ["O", "16h", 0, 0.0694, 0.2057]], "relaxed_in": "rVV10", "starting_structure": "a measured one from the Crystallography Open Database", "before_relaxation": {"space_group": "I4_1/amd", "origin_choice": 2, "cell": {"a": 6.589, "c": 5.806}, "sites": [["Sc", "4a", 0, 0.75, 0.125], ["P", "4b", 0, 0.25, 0.375], ["O", "16h", 0, 0.07, 0.2067]]}}, "values": {"volume_Å3_per_atom": 10.76, "density_g_per_cm3": 3.6, "formation_energy_eV_per_atom": -3.027, "band_gap_eV": 4.5, "least_direct_gap_eV": 4.74, "magnetic_order": "none"}, "measured": ["Measured at an unlisted temperature: a = 6.589 Å and c = 5.806 Å (Bernhard et al., American Mineralogist 83, 625, 1998; COD 9001949). The relaxed volume is 2.5% larger. In the measured cell, the relaxed fractional coordinates put every atom within 0.01 Å of its measured place."], "notes_on_the_results": {"notes": ["Relaxed ScPO₄: space group I4_1/amd, 12 atoms in the primitive cell, 10.76 Å³ per atom, 3.60 g/cm³", "Neighbours: Sc has 8 O (4 at 2.17 and 4 at 2.28 Å) [distorted ScO₈ triangular dodecahedron]. P has 4 O at 1.56 Å. O has 1 P at 1.56 Å and 2 Sc at 2.17 and 2.28 Å. The shortest Sc–Sc distance is 3.63 Å.", "Formation energy: −3.027 eV per atom, from hcp Sc (space group P6_3/mmc), black P (space group Cmce; measured enthalpies usually start from red P or else from white P, which lies higher) and O₂ molecules.", "Magnetism: no moments survive from a start with parallel spins.", "Band gap (rVV10): 4.50 eV, indirect, from Γ to a point near k = (0.44, 0.44, 0). The least direct gap is 4.74 eV, at Γ. Here k is in the reciprocal axes of the conventional cell."]}, "run_times": {"this_calculation": ["VASP, rVV10 single point, 2 runs (12 atoms): 45 s (32 k-points, spin-polarised, light settings) and 74 s (192 k-points) on 16 vCPUs (AMD EPYC).", "The learned potential PET-OMat, finite-difference Hessian to precondition DFT's relaxation (12 atoms): 8 s on 4 vCPUs (AMD EPYC).", "VASP, rVV10 relaxation (12 atoms, 32 k-points, 3 steps): 1.7 min on 16 vCPUs (AMD EPYC).", "VASP, rVV10 single point with band energies (12 atoms, 4×4×4 k-mesh, bands at 108 k-points): 1.9 min on 16 vCPUs (AMD EPYC).", "Together these used 90 vCPU-minutes."]}}